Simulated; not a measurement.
{"formula": "Ag4CuF7", "space_group": "C2/m", "property": "phonon spectrum", "method": {"name": "harmonic phonons by finite displacements in r²SCAN", "program": "Our DFT code for the forces and phonopy 4.13 for the interpolation, with our own scripts for the force constants and sums", "known_error": "In our tests of r²SCAN, 11 of 136 crystals with a measured structure had an imaginary mode, and in 7 crystals whose lowest mode was at 20i to 73i cm⁻¹, VASP's lay within 9 cm⁻¹ of it."}, "notes": ["The force constants are from frozen waves at 6 distinct wavevectors, on a superlattice that is at least 7 Å across. The softest waves were calculated again with more k-points.", "The electrons are smeared by 0.15 eV, which weakens any anomaly that comes from the Fermi surface.", "The zone's boundary is listed only where a wave doubles the cell.", "The k-points can move a metal's low modes far: in our tests a denser mesh raised one by half in one metal, and made a large imaginary one real in another.", "The spectrum is that of this magnetic state, and weak moments that the real metal lacks could hide an instability.", "The dispersion's lines are in the reciprocal axes of the conventional cell, and run from Γ up to the wave that doubles the primitive cell. A point with * is interpolated, which is least sure for the lowest branches, and can make a real mode imaginary. On a superlattice under 10 Å across, a low mode with * can be off by half or more, as one was in our test of HfVGe.", "A negative frequency is an imaginary one.", "Wavevectors q are in the reciprocal axes of the conventional cell.", "The remaining notes are on the crystal's structure and ground state.", "Without a U, r²SCAN can turn an insulating oxide or halide with moments into a metal.", "r²SCAN can give a metal moments that are too large, or that the real one lacks, and can choose the wrong order."], "caution": "Some of these results are doubtful; see the notes after them.", "structure": {"cell": {"a": 15.741, "b": 3.869, "c": 5.378, "beta": 101.81}, "sites": [["Ag", "4i", 0.3108, 0, 0.8368], ["Ag", "4i", 0.4085, 0, 0.4137], ["Cu", "2a", 0, 0, 0], ["F", "2b", 0, 0.5, 0], ["F", "4i", 0.1078, 0, 0.8853], ["F", "4i", 0.0659, 0, 0.3392], ["F", "4i", 0.2588, 0, 0.2766]], "relaxed_in": "r²SCAN", "starting_structure": "a calculated one from the Alexandria database"}, "values": {"has_imaginary_modes": true, "most_imaginary_frequency_cm-1": -50, "most_imaginary_at": "q = (1/2, 1/2, 0)", "highest_frequency_cm-1": 551, "optical_frequencies_at_gamma_cm-1": [10, 42, 48, 50, 59, 62, 67, 76, 90, 100, 103, 121, 124, 134, 138, 157, 165, 170, 182, 231, 233, 234, 260, 261, 265, 270, 278, 288, 327, 420, 434, 460, 551], "frequencies_at_zone_boundary_cm-1": {"q = (1/2, 1/2, 0)": [-50, 6, 22, 39, 45, 57, 66, 72, 76, 85, 87, 101, 104, 108, 116, 124, 129, 154, 156, 203, 209, 225, 246, 249, 260, 272, 277, 278, 291, 294, 317, 332, 347, 427, 429, 465], "q = (1/2, 1/2, 1/2)": [-45, -13, 17, 36, 43, 56, 61, 68, 72, 85, 91, 98, 103, 110, 118, 131, 151, 160, 182, 200, 209, 220, 235, 246, 253, 276, 278, 285, 288, 296, 328, 338, 346, 411, 432, 463], "q = (1, 0, 0)": [-16, 8, 13, 29, 41, 52, 52, 57, 67, 71, 73, 84, 98, 113, 119, 131, 132, 142, 146, 167, 169, 179, 233, 238, 242, 248, 260, 260, 274, 274, 292, 325, 414, 434, 460, 551], "q = (1, 0, 1/2)": [27, 29, 41, 42, 46, 51, 58, 63, 63, 69, 70, 91, 92, 107, 108, 117, 130, 148, 157, 174, 183, 211, 227, 243, 243, 245, 249, 256, 269, 280, 281, 334, 416, 434, 463, 551], "q = (0, 0, 1/2)": [29, 34, 39, 42, 45, 53, 58, 64, 67, 72, 74, 97, 98, 100, 102, 118, 125, 142, 152, 175, 186, 215, 216, 240, 243, 249, 250, 257, 272, 279, 282, 331, 410, 434, 463, 551]}, "dispersion_cm-1": {"(ζ, 0, 0)": {"ζ = 0": [0, 0, 0, 10, 42, 48, 50, 59, 62, 67, 76, 90, 101, 103, 121, 124, 134, 138, 157, 165, 170, 182, 231, 233, 234, 260, 261, 265, 270, 278, 288, 327, 420, 434, 460, 551], "ζ = 1/2*": [-12, 9, 10, 34, 37, 46, 50, 55, 60, 66, 83, 89, 97, 107, 119, 129, 132, 141, 151, 166, 169, 181, 232, 236, 237, 250, 263, 266, 270, 275, 291, 326, 417, 434, 460, 551], "ζ = 1": [-16, 8, 13, 29, 41, 52, 52, 57, 67, 71, 73, 84, 98, 113, 119, 131, 132, 142, 146, 167, 169, 179, 233, 238, 242, 248, 260, 260, 274, 274, 292, 325, 414, 434, 460, 551]}, "(0, ζ, 0)": {"ζ = 0": [0, 0, 0, 10, 42, 48, 50, 59, 62, 67, 76, 90, 101, 103, 121, 124, 134, 138, 157, 165, 170, 182, 231, 233, 234, 260, 261, 265, 270, 278, 288, 327, 420, 434, 460, 551], "ζ = 1/2*": [-50, 6, 22, 40, 43, 56, 67, 71, 78, 88, 93, 93, 104, 108, 116, 124, 129, 152, 158, 203, 208, 229, 238, 255, 260, 272, 275, 279, 285, 300, 316, 332, 347, 427, 429, 465], "ζ = 1": [-16, 8, 13, 29, 41, 52, 52, 57, 67, 71, 73, 84, 98, 113, 119, 131, 132, 142, 146, 167, 169, 179, 233, 238, 242, 248, 260, 260, 274, 274, 292, 325, 414, 434, 460, 551]}, "(0, 0, ζ)": {"ζ = 0": [0, 0, 0, 10, 42, 48, 50, 59, 62, 67, 76, 90, 101, 103, 121, 124, 134, 138, 157, 165, 170, 182, 231, 233, 234, 260, 261, 265, 270, 278, 288, 327, 420, 434, 460, 551], "ζ = 1/4*": [14, 23, 31, 38, 44, 47, 54, 60, 67, 71, 81, 94, 98, 100, 106, 121, 123, 146, 154, 169, 184, 192, 221, 239, 242, 252, 259, 260, 272, 276, 287, 329, 415, 435, 461, 551], "ζ = 1/2": [29, 34, 39, 42, 45, 53, 58, 64, 67, 72, 74, 97, 98, 100, 102, 118, 125, 142, 152, 175, 186, 215, 216, 240, 243, 249, 250, 257, 272, 279, 282, 331, 410, 434, 463, 551]}}, "density_of_states": {"bin_width_cm-1": 40, "percent_of_modes": [8, 18, 13, 11, 5, 9, 14, 6, 3, 1, 6, 3, 0, 1], "percent_imaginary": 2.4}, "mean_frequency_cm-1": null, "zero_point_energy_meV_per_atom": null, "vibrational_entropy_J_per_K_mol_atoms": null, "isochoric_heat_capacity_J_per_K_mol_atoms": null}, "ground_state": {"method": "r²SCAN", "program": "our DFT code", "energy_above_hull_meV_per_atom": 37, "magnetic_order": "ferromagnetic", "kind_of_order_is_decided_in_this_method": false}, "notes_on_the_results": {"notes": ["There are imaginary modes at 3 of the 6 wavevectors that were calculated. The lowest calculated mode is 50i cm⁻¹ at q = (1/2, 1/2, 0). It has 59% of its kinetic energy on F and 41% on Ag. F moves furthest. So in r²SCAN the crystal would distort at 0 K, but that functional can invent such a mode in a magnetic metal. In our test it gave a stable ferromagnet (hcp Co) a mode of about 250i cm⁻¹ in two codes, where PBEsol has a real one at 266 cm⁻¹.", "The sums over the modes don't count as values, since they need every mode to be real. With every imaginary mode, which is 2.4% of all, taken as a real one of the same size, the sums over the zone give a mean frequency of 184 cm⁻¹, a zero-point energy of 34.3 meV per atom, and at 298 K an entropy of 36.8 and a heat capacity of 22.8 J/(K·mol of atoms). The lowest gap in the spectrum runs from 338 to 346 cm⁻¹.", "It's calculated as a metal, without LO–TO splitting, so if the real crystal has a gap, the top of each band of modes may be too low.", "The forces are those of its calculated ferromagnetic order at 0 K.", "The remaining notes are on the crystal's structure and ground state.", "The crystal's relaxation moved far from the starting structure.", "The magnetic order is undecided, since the lowest states are too close to rank with confidence."]}, "run_times": {"this_property": ["Our DFT code, r²SCAN single point, 172 runs (spin-polarised): from 25 s (12 atoms, 384 k-points) to 8.9 min (24 atoms, 432 k-points) on 16 vCPUs, summing to 8.0 h.", "phonopy, phonon spectrum and thermal properties from given force constants (12 atoms): 2 s on 4 vCPUs (AMD EPYC).", "phonopy, phonon density of states from given force constants (12 atoms): 2 s on 4 vCPUs (AMD EPYC).", "phonopy, phonon dispersion from given force constants (12 atoms): 1 s on 4 vCPUs (AMD EPYC).", "Together these used 129 vCPU-hours."]}}